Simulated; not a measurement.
{"formula": "CsK2Ho(PO4)2", "space_group": "P-3m1", "property": "point defect", "of": {"defect": "Cs vacancy"}, "method": {"name": "HSE06 supercell at one k-point, with the atoms held where r²SCAN left them after a search in PBEsol, and corrected for its size", "program": "VASP 6.6.1, with our DFT code for the band gap and the permittivities, and pydefect 0.10.1 for the correction", "known_error": "This sort of defect wasn't checked systematically, but donors' levels deeper than 0.1 eV were 0.3 eV from measured ones on average, and anion vacancies' 0.5 eV; it binds localised holes less deeply than our study in r²SCAN, by up to 2 eV in the widest gaps."}, "notes": ["Charges from +1 to −1 were calculated, in a supercell of 56 atoms whose images lie 9.8 Å apart. There, at one mean-value k-point, away from Γ, VASP relaxed six defect structures with PBEsol, and then, with r²SCAN, the best at each charge that the defect held. A relaxation stops, often at its first step in the second functional, once it is predicted to gain under 4 meV more in the first or 8 meV in the second, and that gain is counted. One that runs out of steps may have up to 50 meV left. The size correction (after Kumagai and Oba) uses a static permittivity of 8.0 to 8.7 by axis.", "The remaining notes are on the crystal's structure and ground state.", "Ho is calculated as trivalent, with its 4f electrons held in the core, so their moment and levels are left out. Its PAW file is pslibrary's, regenerated with an added f projector that was set by agreement with VASP.", "The gap in r²SCAN is usually too narrow, but the 4f levels that are left out, above all Pr's and Tb's, can really lie inside a wide gap, and make the real one narrower still."], "caution": "Some of these results are doubtful; see the notes after them.", "values": {"host_band_gap_eV": 6.8, "stable_charges": [0, -1], "further_charges_may_be_stable": true, "transition_levels": [{"charges": "0/-1", "above_valence_band_eV": null, "below_conduction_band_eV": null}]}, "structure": {"cell": {"a": 5.651, "c": 7.955}, "sites": [["Cs", "1a", 0, 0, 0], ["K", "2d", "1/3", "2/3", 0.254], ["Ho", "1b", 0, 0, 0.5], ["P", "2d", "1/3", "2/3", 0.7313], ["O", "2d", "1/3", "2/3", 0.9214], ["O", "6i", 0.1849, 0.8151, 0.6624]], "relaxed_in": "r²SCAN", "starting_structure": "a measured one from the Crystallography Open Database"}, "ground_state": {"method": "r²SCAN", "program": "our DFT code", "energy_above_hull_meV_per_atom": 0, "magnetic_order_without_4f_moments": "none"}, "notes_on_the_results": {"notes": ["VASP then ran HSE06 on two of the defect's structures and on the perfect cell, with the atoms held. Those are the states that were stable in r²SCAN or might become so, and the hybrid hasn't tested any other charge. The valence-band top is the perfect cell's highest level, moved by r²SCAN's step from its k-point to the true top, and the gap of 6.8 eV is HSE06's by our DFT code. The 4f electrons of Ho are held in the core, so any band edge, level or trapping that they would bring is left out.", "As the Fermi level rises through the gap, the defect's charge goes from 0 to −1. (0/−1) isn't settled: at a charge of 0, the study in r²SCAN, with self-interaction taken out, traps its hole, and the hybrid binds it less than that study does, and by under 0.6 eV if at all, on a structure from that study. It isn't known whether the defect can turn positive.", "Counting from the valence-band top, the study from r²SCAN's energies, in the same gap, has (0/−1) at 1.57 eV. That study's energy at a charge of 0 isn't plain r²SCAN's, whose self-interaction tends to spread a carrier. The trapped hole's energy is taken from its orbital, as calculated in the same structure without that carrier.", "At a charge of −1, its 12 nearest O (at first 3.24 to 3.32 Å away) move about 0.05 Å outwards, its 6 nearest K (at first 3.84 Å away) move about 0.15 Å inwards, and its 6 nearest P (at first 3.90 Å away) move about 0.05 Å outwards.", "With self-interaction taken out, the study in r²SCAN traps a hole 1.57 eV from the valence-band top, at a charge of 0. Methods can differ by half an eV or more on such a carrier, even on one structure.", "These further numbers aren't settled. A state at a charge of 0 isn't counted, since a carrier is bound less than in r²SCAN with its self-interaction taken out. If it is counted, then by HSE06's own states, at 0 and −1, (0/−1) lies 0.53 eV above the valence-band top.", "No starting structure put a second hole into the first one's distortion, so a state with two may lie lower than any here, which would deepen its level or add one.", "The study in r²SCAN has these doubts, which the hybrid hasn't tested. With the Fermi level at the valence-band top, K on Cs's site and a distant vacancy of K together cost 1.3 eV less, so there this vacancy may turn into such a pair.", "HSE06 often makes so wide a gap too narrow, by a few tenths of an eV or, in the widest, by over 2 eV, so levels may lie further from one edge or both than is given, and one just inside the true gap may be missed."]}, "run_times": {"this_property": ["Our DFT code, r²SCAN single point (14 atoms, 48 k-points): 7 s on 4 vCPUs (AMD EPYC).", "Our DFT code, HSE06 single point with band energies (14 atoms, 36 k-points, bands at 1 k-point): 33 s on 16 vCPUs (AMD EPYC).", "Our DFT code, r²SCAN single point with band energies (14 atoms, 100 k-points, bands at 4 k-points): 12 s on 4 vCPUs (AMD EPYC).", "Our DFT code, r²SCAN DFPT Γ-point phonons, permittivity and Born charges with their ground state (14 atoms, 48 k-points): 2.5 min on 16 vCPUs (AMD EPYC).", "pydefect, finite-size charge corrections, 13 runs: 2 to 4 s each on 4 vCPUs, summing to 35 s.", "Its runs, timed or not, include those on the perfect crystal, and the semilocal search for the defect's structures."]}}